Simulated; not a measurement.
{"formula": "ZnInF4", "space_group": "P1", "property": "orbital make-up of the electronic states", "method": {"name": "r²SCAN, with Löwdin's projections of the states", "program": "our DFT code", "known_error": "In our tests on 61 crystals, our DFT code and VASP agreed within 0.05 eV on a centre and 1 point on a share nine times in ten, but another choice of orbitals often changes a share by 10 to 60% of itself, and typically moves a centre by 0.1 eV, or by 0.3 for an early metal's d and 0.7 for a metal's p."}, "notes": ["Our DFT code projects the states on free atoms' orbitals, made orthogonal by Löwdin's method, and our own script averages over energy, so counts and shares are approximate.", "A shell's centre is the mean energy of the middle 80% of its filled states, over all its element's atoms, and its marks are the means around their 10% and 90% points. Its count includes its share of the bonds, so a formally empty shell has one too.", "What a shell has below the lowest energy that is counted, as in the 2s bands of N, O and F, is left out, so its count can be short.", "In our tests against measurement (in arXiv:1505.05245 and arXiv:2007.11150), r²SCAN put the d states of Zn and Cd 1.6 to 3.2 eV too high.", "Energies are from the valence-band top, and states are counted down to −12 eV, or −17 for Zn 3d and In 5s. A shell may have gaps between its marks, so its centre is a mean and needn't be a level. Weight in a distant band can pull a mark far out, and the centre too.", "The shares of the highest filled and the lowest empty state are means over any states that are degenerate with them. Those within 0.3 eV can differ, since a flatter band nearby can outweigh that state.", "The rest of the states lies in shells that aren't named, such as most elements' outer s, or in no orbital, as between the atoms. Most metals' empty p shells aren't projected on, so their neighbours' counts and shares take in part of that weight.", "These states are calculated without spin–orbit coupling, which would split In 5p.", "The remaining notes are on the crystal's structure and ground state.", "The gap of a halide in r²SCAN is typically 25 to 35% too narrow, by our tests."], "structure": {"cell": {"a": 4.912, "b": 4.984, "c": 6.751, "alpha": 110.52, "beta": 101.36, "gamma": 95.63}, "sites": [["Zn", "1a", 0, 0, 0], ["Zn", "1a", 0.4452, 0.4657, 0.9308], ["In", "1a", 0.2564, 0.7707, 0.4523], ["In", "1a", 0.7116, 0.1981, 0.5235], ["F", "1a", 0.087, 0.0814, 0.7273], ["F", "1a", 0.2542, 0.3908, 0.1688], ["F", "1a", 0.3207, 0.4876, 0.6249], ["F", "1a", 0.3525, 0.8372, 0.0688], ["F", "1a", 0.6556, 0.1571, 0.9277], ["F", "1a", 0.8235, 0.5838, 0.8335], ["F", "1a", 0.8379, 0.5246, 0.4128], ["F", "1a", 0.9407, 0.9585, 0.2827]], "relaxed_in": "r²SCAN", "starting_structure": "a calculated one from the Alexandria database"}, "values": {"filled_shells": {"Zn 3d": {"electrons_per_atom": 10.0, "centre_eV": -4.61, "lower_mark_eV": -6.1, "upper_mark_eV": -2.6}, "In 5s": {"electrons_per_atom": 0.8, "centre_eV": -3.69, "lower_mark_eV": -7.1, "upper_mark_eV": -0.2}, "In 5p": {"electrons_per_atom": 0.8, "centre_eV": -3.56, "lower_mark_eV": -6.3, "upper_mark_eV": -0.2}, "F 2p": {"electrons_per_atom": 5.7, "centre_eV": -4.14, "lower_mark_eV": -6.3, "upper_mark_eV": -2.4}}, "shares_within_0.3_eV_of_the_valence_band_top_percent": {"F 2p": 35, "In 5s": 34, "In 5p": 25, "Zn 3d": 1, "the rest": 4}, "shares_within_0.3_eV_of_the_conduction_band_bottom_percent": {"In 5s": 60, "F 2p": 16, "In 5p": 9, "the rest": 15}, "shares_of_the_highest_filled_state_percent": {"In 5s": 39, "F 2p": 34, "In 5p": 22, "Zn 3d": 2, "the rest": 4}, "shares_of_the_lowest_empty_state_percent": {"In 5s": 59, "F 2p": 16, "In 5p": 9, "Zn 3d": 1, "the rest": 16}}, "ground_state": {"method": "r²SCAN", "program": "our DFT code", "energy_above_hull_meV_per_atom": 54, "magnetic_order": "none"}, "run_times": {"this_property": ["Our DFT code, r²SCAN single point with density of states (12 atoms, 144 k-points, 1,296-point k-mesh for the density of states): 63 s on 16 vCPUs (AMD EPYC)."]}}